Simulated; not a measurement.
{"formula": "Sr2AgZn", "space_group": "Fm-3m", "property": "relaxed structure and formation energy", "method": {"name": "r²SCAN", "program": "dft", "known_error": "On alloys and other crystals with few anions or none in our tests, it missed measured formation enthalpies by 0.05 eV per atom and volumes by 1.5% on average. Its competing phases and elements may have used any of our builds. Put on one zero, their energies agreed within 0.13 meV per atom in nine of ten, but about one magnetic run in fifty ended in another state."}, "notes": ["A learned potential took the relaxation's first steps, and DFT finished it. No distortion of lower symmetry was looked for, except any that an order of spins or orbitals brings, so the crystal may be unstable against one.", "The hull is built from a list of measured and predicted phases of these elements, in the same method. Most of those were relaxed by a learned potential and then loosely by DFT, which in a few left the potential's cell as it was.", "In our tests the cohesive energies of 22 transition metals missed by 0.4 eV per atom on average, and a compound carries its elements' errors in proportion.", "The states at the Fermi level are averaged over about 0.1 eV.", "The formation energy is relative to fcc Sr (ferromagnetic in r²SCAN, unlike the real metal; the moments lower that metal by about 8 meV per Sr atom), fcc Ag and hcp Zn."], "structure": {"cell": {"a": 7.786}, "sites": [["Sr", "8c", 0.25, 0.25, 0.25], ["Ag", "4a", 0, 0, 0], ["Zn", "4b", 0.5, 0.5, 0.5]], "relaxed_in": "r²SCAN", "before_relaxation": {"source": "a calculated one from the Alexandria database", "space_group": "Fm-3m", "cell": {"a": 7.851}, "sites": [["Sr", "8c", 0.25, 0.25, 0.25], ["Ag", "4a", 0, 0, 0], ["Zn", "4b", 0.5, 0.5, 0.5]]}}, "values": {"formation_energy_eV_per_atom": -0.179, "energy_above_hull_meV_per_atom": 65, "cohesive_energy_eV_per_atom": 2.16, "band_gap_eV": 0.0, "states_at_fermi_level_per_eV_per_atom": 0.84, "unenhanced_sommerfeld_coefficient_mJ_per_K2_per_mol_of_atoms": 1.97, "density_g_per_cm3": 4.9, "volume_Å3_per_atom": 29.5, "magnetic_order": "none", "dimensions_of_bonding": 3, "is_polar": false, "nearest_neighbours_Å": {"Sr–Ag": 3.37, "Sr–Zn": 3.37}, "neighbours": {"Sr": "4 Ag at 3.37 Å, 4 Zn at 3.37 Å and 6 Sr at 3.89 Å", "Ag": "8 Sr at 3.37 Å [cube]", "Zn": "8 Sr at 3.37 Å [cube]"}, "shortest_distances_of_other_pairs_Å": {"Ag–Zn": 3.89}, "lowest_mixture_of_other_formulas": [{"formula": "SrZn", "space_group": "Pnma", "share_of_atoms": 0.5, "formation_energy_eV_per_atom": -0.201, "structure_is_from": "the Materials Project"}, {"formula": "SrAg", "space_group": "Pnma", "share_of_atoms": 0.5, "formation_energy_eV_per_atom": -0.289, "structure_is_from": "the Materials Project"}], "energy_above_that_mixture_meV_per_atom": 65}, "notes_on_the_results": {"notes": ["Another structure of this formula, one from OQMD in space group Amm2, lies 61 meV per atom below the crystal. That structure has a formation energy of −0.241 eV per atom and 31.6 Å³ per atom, and is listed with 4 atoms in its primitive cell. On its own mesh of k-points, that structure's gap is zero in r²SCAN.", "No lower state came from starting with parallel or opposed spins."]}, "run_times": {"relaxation_and_ground_state": ["The learned potential PET-MAD, first guess at the structure, which DFT may not use (4 atoms): 11 s on 4 vCPUs (Intel Xeon).", "r²SCAN single point, 9 runs: from 2 s (4 atoms, 432 k-points, light settings) to 31 s (8 atoms, 216 k-points, spin-polarised, light settings) on 4 vCPUs, summing to 91 s.", "r²SCAN relaxation, 2 runs (4 atoms): 4 s (7×7×7 k-mesh, 3 steps) and 8 s (12×12×12 k-mesh, 4 steps) on 4 vCPUs (AMD EPYC).", "r²SCAN single point with band energies (4 atoms, 7×7×7 k-mesh, bands at 72 k-points): 5 s on 4 vCPUs (AMD EPYC).", "Together these used 7.9 vCPU-minutes."]}}